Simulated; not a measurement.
{"formula": "Bi2Sn2Te2S3", "space_group": "P-3m1", "property": "effective masses", "method": {"name": "r²SCAN+rVV10 without spin–orbit coupling or phonons, as the bare bands' conductivity masses, averaged over each edge's carriers at 300 K", "program": "The DFT code and BoltzTraP2 26.3.1", "known_error": "In our tests on two lead chalcogenides, of whose gaps spin–orbit coupling takes much, masses without it were about four times the measured ones or more."}, "notes": ["A carrier's mass is the harmonic mean over directions.", "The distance to the next band is the least at one k-point, among the states within 0.1 eV of the edge.", "A density-of-states mass gives the effective density of states at 300 K, and can lie under the conductivity mass where a band isn't parabolic.", "Coordinates of k are in the reciprocal axes of the conventional cell.", "The remaining notes are on the crystal's structure and ground state.", "The ground state's two gaps alone don't show whether spin–orbit coupling has inverted the bands.", "Without spin–orbit coupling, the gap in r²SCAN+rVV10 of a compound of Pb, Bi or Po can be far wider than the real one, as it is in PbTe and Bi₂Te₃.", "With spin–orbit coupling a gap in r²SCAN+rVV10 is usually too narrow, unless the bands are inverted, so it needn't be nearer the real one than the gap without."], "caution": "Some of these results are doubtful; see the notes after them.", "values": {"electron_mass_mₑ": 0.15, "electron_masses_by_direction_mₑ": {"in the ab plane": 0.14, "along c": 0.16}, "electron_density_of_states_mass_mₑ": 0.13, "effective_density_of_conduction_states_at_300_K_per_cm3": 1.2e+18, "conduction_bottom_at": "Γ", "distance_to_the_next_conduction_band_eV": 0.87, "hole_mass_mₑ": 0.2, "hole_masses_by_direction_mₑ": {"in the ab plane": 0.22, "along c": 0.17}, "hole_density_of_states_mass_mₑ": 0.2, "effective_density_of_valence_states_at_300_K_per_cm3": 2.2e+18, "valence_top_at": "Γ", "distance_to_the_next_valence_band_eV": 0.79}, "structure": {"cell": {"a": 4.193, "c": 16.81}, "sites": [["Bi", "2c", 0, 0, 0.2983], ["Sn", "2d", "1/3", "2/3", 0.0969], ["Te", "2d", "1/3", "2/3", 0.4055], ["S", "1a", 0, 0, 0], ["S", "2d", "1/3", "2/3", 0.8081]], "relaxed_in": "r²SCAN+rVV10", "starting_structure": "a calculated one, made by putting other elements into a structure from the Materials Project or the Crystallography Open Database and relaxing it with the learned potential PET-OMat"}, "ground_state": {"method": "r²SCAN+rVV10", "program": "dft", "energy_above_hull_meV_per_atom": 45, "magnetic_order": "none"}, "notes_on_the_results": {"notes": ["Spin–orbit coupling, which is left out, takes much of HSE06's gap, so the real masses may be far from these, and even several times lighter.", "Spin–orbit coupling may invert these bands, which would make these masses false.", "With spin–orbit coupling the valence top is at a point near k = (0, 0.38, 0.35), so the holes' masses may differ from these.", "The remaining notes are on the crystal's structure and ground state.", "The crystal's relaxation moved far from the starting structure."]}, "run_times": {"this_property": ["r²SCAN+rVV10 single point with band energies (9 atoms, 144 k-points, bands at 27 k-points): 14 s on 4 vCPUs (AMD EPYC).", "r²SCAN+rVV10 single point with band energies, 5 runs (9 atoms, 144 k-points): from 10 s (bands at 135 k-points) to 25 s (bands at 320 k-points) on 16 vCPUs (AMD EPYC), summing to 77 s.", "BoltzTraP2, band interpolation and Boltzmann transport (9 atoms, 2 bands, 563 irreducible k-points): 12 s on 4 vCPUs (AMD EPYC).", "Together these used 22 vCPU-minutes."]}}